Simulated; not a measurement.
{"material": "amorphous SiO₂/largely crystalline HfO₂ with an oxide layer of 75% Na and 25% Tb", "family": "dipole layers between amorphous silica and largely crystalline hafnia", "design": {"dopant": "Na", "codopant": "Tb", "share": 25}, "added_cations_1e14_per_cm2": {"Na": 5.44, "Tb": 1.81}, "method": "Learned potentials made this structure. NEP89 quenched the two films, and PET-MAD relaxed them, and then, with every mass set to 25 u, melted the middle of the stack at 5000 K, held it at 3200 K for 4.5 ps, cooled it to 1400 K in 9 ps and then to 100 K, and relaxed it. r²SCAN in our DFT code at 500 eV (PAW, Γ point, dipole correction) then relaxed it for up to 12 steps, towards 0.12 eV/Å. Atoms tagged 0 stayed where the potentials put them, and those tagged 2 moved as one body. The undoped stacks' and crystalline oxides' values were calculated beforehand in our DFT code, with the same PAW files. A threshold shift is the vacuum step of a blank, which is the same stack with a layer of HfO₂, less this stack's. The learned potential is poor for open 4f shells, so it melted Y in place of Tb, and only the DFT relaxation tells the two apart. There Tb is trivalent, with its 4f electrons held in the core, so their levels are left out of the gap.", "check_against_measurements": "This method missed its check: for six elements, differences between mean shifts were 0.32 V off, where 0.25 was allowed and predicting no change gives 0.44. That supports a large change's direction, and not its size. The other quantities are unchecked. No measured shift was compared for Na. No measured shift was compared for Tb.", "limits": "There is no silicon channel, gate metal or fixed charge, and the layer was put at the interface by hand. The potentials have no explicit long-range electrostatics. PET-MAD's energies favour large dipoles more than r²SCAN's do, so it probably exaggerates differences between layers. The slab's free faces can set its gap. The melt's height is fixed by an assumed volume for each oxide, which the added thickness mostly repeats.", "note": "This is one small glass. Its step scatters from glass to glass by 0.6 to 1.2 V, depending on the layer, so only the mean of many is a prediction. A state's shares are as our DFT code divides it among the atoms, and another division would give other shares.", "caution": "Some of these results are doubtful; see the notes after them.", "zero_of_the_shifts": "The blank only adds HfO₂ to HfO₂, which should shift nothing, yet its vacuum step lies 0.26 ± 0.05 V from that of the stack with no layer, for an unknown cause. So the zero of these shifts is unsure by about that much, and those from the blank were mostly more negative than the measured ones.", "threshold_shift_of_all_cells_V": {"mean": -1.317, "standard_error": 0.083, "cells": 126, "mean_from_the_stack_with_no_layer": -1.059}, "r2SCAN": {"vacuum_step_hafnia_less_silica_eV": -1.492, "slab_gap_eV": 4.084, "highest_filled_state_shares": {"O": 0.94, "Si": 0.03, "Hf": 0.0, "Na": 0.02, "Tb": 0.0}, "lowest_empty_state_shares": {"O": 0.4, "Si": 0.0, "Hf": 0.6, "Na": 0.0, "Tb": 0.0}, "threshold_shift_V": 0.03, "largest_force_left_eV_per_angstrom": 0.078, "dopants": {"Na": {"effective_coordination_number": 3.93, "oxygen_bond_angstrom": 2.377, "share_of_its_oxygens_on_Si": 0.71, "share_of_its_oxygens_on_Hf": 0.41}, "Tb": {"effective_coordination_number": 5.52, "oxygen_bond_angstrom": 2.257, "share_of_its_oxygens_on_Si": 0.3, "share_of_its_oxygens_on_Hf": 0.7}}, "Si_O_Si_bridges": 44, "oxygens_on_one_Si": 8, "O_O_bonds": 0}, "structure_from_the_learned_potentials": {"cell_angstrom": [10.5, 10.5, 29.0], "elements": "O Si O O O O O O O O O O O Si Si Si O O Si Si O O O O Si Si O Si Si O Si O Si O O O O Si O Si Si O O O Si O O O O O Si O O O O O O O Si O Si O Si O O Si Si Si Si O O O Hf O O Hf Hf O O O O O O O O O O O O Hf O O O Hf O Hf O O O O O O Hf O Hf O O Hf Hf Hf O O Hf O O O Hf Hf O O O O Hf O Hf Hf O Hf O Hf O Hf O O Hf Hf O O O Hf O O O Hf O O Na O Na Na Na O Tb Na Tb Na O O", "tags": "01100111000100001100110111110001100100111000001010010110000111100011001111121122222111212221111211212221112211212222112211212122112221122211121211111111111111", "positions_angstrom": [[9.02, 7.674, 6.379], [10.402, 1.696, 13.266], [2.871, 7.205, 11.152], [6.569, 7.898, 8.989], [5.704, 0.952, 8.03], [4.291, 8.038, 13.09], [8.1, 9.886, 13.512], [2.573, 1.474, 10.34], [7.184, 9.766, 6.441], [5.627, 4.313, 5.813], [6.888, 3.154, 7.697], [1.502, 1.916, 12.729], [9.786, 10.264, 6.338], [10.114, 6.482, 6.717], [3.222, 9.884, 6.659], [6.782, 3.162, 6.069], [9.894, 3.109, 13.733], [3.334, 7.097, 16.198], [4.653, 4.762, 7.078], [9.652, 3.538, 6.353], [5.741, 6.044, 10.746], [2.13, 6.78, 13.791], [3.261, 10.345, 8.211], [5.691, 2.553, 10.086], [5.704, 5.422, 12.269], [1.863, 7.814, 10.041], [1.87, 9.434, 10.028], [2.178, 7.656, 15.226], [9.175, 4.836, 8.975], [6.327, 1.685, 5.579], [5.993, 0.391, 6.506], [7.669, 9.859, 10.802], [3.762, 9.5, 13.576], [0.166, 2.249, 6.212], [3.303, 5.57, 6.654], [9.749, 6.334, 12.736], [5.41, 5.811, 8.044], [2.508, 6.942, 7.071], [5.029, 10.217, 14.144], [5.711, 2.416, 11.698], [7.882, 8.642, 9.742], [2.224, 7.022, 8.663], [3.272, 8.268, 6.578], [9.987, 6.098, 8.309], [8.67, 9.215, 6.869], [1.891, 0.118, 6.038], [8.488, 7.441, 10.655], [4.352, 3.371, 7.915], [6.785, 1.335, 12.194], [10.084, 5.055, 5.906], [0.534, 0.724, 6.741], [9.757, 4.928, 10.502], [1.067, 7.062, 6.359], [3.013, 10.318, 12.404], [6.193, 3.855, 12.246], [8.748, 9.251, 8.491], [8.274, 3.358, 5.497], [9.363, 3.619, 7.936], [5.638, 2.512, 8.504], [4.194, 2.153, 12.24], [8.019, 0.25, 12.155], [4.085, 5.423, 12.66], [9.723, 6.478, 11.169], [4.597, 10.316, 5.939], [0.81, 0.624, 8.37], [6.348, 6.304, 9.244], [2.804, 1.365, 11.96], [3.308, 6.829, 12.632], [2.168, 0.381, 9.26], [7.698, 5.417, 9.239], [10.486, 0.589, 14.48], [0.443, 7.379, 10.61], [0.198, 7.829, 17.886], [0.239, 8.932, 19.791], [7.284, 9.041, 19.636], [2.049, 0.851, 23.07], [1.979, 10.268, 19.39], [0.536, 6.214, 19.083], [3.798, 7.25, 23.502], [3.798, 10.057, 23.442], [7.297, 10.059, 23.45], [7.3, 2.001, 23.5], [3.799, 4.808, 23.448], [7.394, 1.061, 19.503], [5.499, 1.581, 18.115], [5.681, 6.797, 17.701], [9.039, 4.854, 21.494], [2.059, 8.822, 17.915], [9.048, 7.576, 21.686], [9.048, 0.854, 23.072], [5.547, 10.102, 21.489], [7.28, 1.635, 16.109], [3.68, 6.221, 19.185], [5.511, 0.038, 19.457], [9.119, 3.81, 17.896], [2.049, 6.102, 23.074], [8.95, 6.695, 17.73], [5.179, 9.463, 17.768], [9.038, 10.103, 21.488], [1.943, 3.746, 17.85], [7.297, 4.81, 23.456], [5.548, 4.854, 21.493], [5.55, 0.853, 23.074], [5.926, 4.069, 17.623], [5.666, 5.164, 19.249], [3.807, 8.941, 19.868], [3.799, 1.998, 23.5], [0.3, 3.439, 21.974], [0.265, 2.486, 18.34], [2.117, 4.973, 19.437], [2.046, 4.85, 21.492], [1.807, 1.176, 17.806], [3.801, 8.688, 21.971], [2.05, 2.324, 21.683], [5.549, 7.575, 21.689], [2.046, 10.099, 21.487], [3.925, 7.871, 18.036], [9.006, 5.223, 19.318], [0.297, 10.058, 23.44], [0.3, 7.25, 23.5], [3.634, 0.957, 19.565], [9.252, 1.286, 17.728], [0.299, 8.687, 21.97], [0.279, 1.033, 19.788], [7.299, 3.444, 21.977], [9.08, 10.428, 19.384], [7.3, 7.252, 23.503], [3.8, 3.439, 21.974], [0.3, 3.773, 19.904], [7.362, 2.55, 17.992], [0.301, 1.999, 23.499], [9.048, 6.104, 23.077], [5.551, 2.326, 21.688], [7.31, 6.3, 19.574], [7.349, 7.94, 17.885], [5.55, 6.103, 23.078], [9.049, 2.327, 21.686], [0.298, 4.808, 23.445], [9.275, 9.259, 17.687], [3.562, 2.35, 18.008], [3.856, 3.725, 19.75], [2.049, 7.573, 21.685], [3.826, 1.86, 16.137], [7.298, 8.693, 21.974], [7.194, 8.993, 16.169], [2.591, 9.182, 14.715], [5.432, 5.481, 15.691], [6.516, 6.076, 13.454], [6.589, 8.272, 13.918], [10.104, 8.531, 13.358], [0.719, 4.848, 13.623], [9.473, 1.024, 12.042], [8.735, 0.057, 15.727], [8.304, 4.541, 13.246], [5.481, 0.47, 16.063], [1.96, 0.821, 15.485], [0.701, 7.644, 15.875], [7.311, 3.772, 19.812]]}, "structure_after_r2SCAN": {"cell_angstrom": [10.5, 10.5, 29.0], "elements": "O Si O O O O O O O O O O O Si Si Si O O Si Si O O O O Si Si O Si Si O Si O Si O O O O Si O Si Si O O O Si O O O O O Si O O O O O O O Si O Si O Si O O Si Si Si Si O O O Hf O O Hf Hf O O O O O O O O O O O O Hf O O O Hf O Hf O O O O O O Hf O Hf O O Hf Hf Hf O O Hf O O O Hf Hf O O O O Hf O Hf Hf O Hf O Hf O Hf O O Hf Hf O O O Hf O O O Hf O O Na O Na Na Na O Tb Na Tb Na O O", "tags": "01100111000100001100110111110001100100111000001010010110000111100011001111121122222111212221111211212221112211212222112211212122112221122211121211111111111111", "positions_angstrom": [[9.02, 7.674, 6.379], [10.526, 1.726, 13.088], [2.97, 7.238, 11.067], [6.569, 7.898, 8.989], [5.704, 0.952, 8.03], [4.396, 8.169, 12.954], [8.246, 10.048, 13.386], [2.645, 1.533, 10.244], [7.184, 9.766, 6.441], [5.627, 4.313, 5.813], [6.888, 3.154, 7.697], [1.588, 2.121, 12.564], [9.786, 10.264, 6.338], [10.114, 6.482, 6.717], [3.222, 9.884, 6.659], [6.782, 3.162, 6.069], [9.937, 3.04, 13.748], [3.324, 7.252, 16.113], [4.653, 4.762, 7.078], [9.652, 3.538, 6.353], [5.753, 6.078, 10.748], [2.188, 6.978, 13.678], [3.261, 10.345, 8.211], [5.754, 2.648, 10.07], [5.773, 5.512, 12.284], [1.874, 7.823, 10.034], [1.853, 9.447, 10.037], [2.252, 7.872, 15.085], [9.175, 4.836, 8.975], [6.327, 1.685, 5.579], [5.993, 0.391, 6.506], [7.682, 9.906, 10.745], [3.902, 9.647, 13.423], [0.166, 2.249, 6.212], [3.303, 5.57, 6.654], [9.758, 6.308, 12.749], [5.41, 5.811, 8.044], [2.508, 6.942, 7.071], [5.189, 10.392, 13.894], [5.807, 2.525, 11.672], [7.884, 8.645, 9.733], [2.224, 7.022, 8.663], [3.272, 8.268, 6.578], [9.987, 6.098, 8.309], [8.67, 9.215, 6.869], [1.891, 0.118, 6.038], [8.519, 7.468, 10.658], [4.352, 3.371, 7.915], [6.921, 1.468, 12.11], [10.084, 5.055, 5.906], [0.534, 0.724, 6.741], [9.766, 4.933, 10.498], [1.067, 7.062, 6.359], [3.062, 10.448, 12.303], [6.265, 3.949, 12.277], [8.748, 9.251, 8.491], [8.274, 3.358, 5.497], [9.363, 3.619, 7.936], [5.638, 2.512, 8.504], [4.28, 2.258, 12.178], [8.133, 0.362, 12.012], [4.158, 5.54, 12.708], [9.733, 6.477, 11.182], [4.597, 10.316, 5.939], [0.81, 0.624, 8.37], [6.348, 6.304, 9.244], [2.893, 1.495, 11.854], [3.399, 6.949, 12.56], [2.168, 0.381, 9.26], [7.698, 5.417, 9.239], [10.708, 0.54, 14.199], [0.493, 7.348, 10.66], [0.306, 8.272, 17.648], [0.364, 9.405, 19.504], [7.387, 9.503, 19.359], [2.166, 1.334, 22.766], [2.095, 10.744, 19.086], [0.661, 6.668, 18.82], [3.915, 7.732, 23.197], [3.915, 10.54, 23.138], [7.414, 10.541, 23.146], [7.417, 2.483, 23.196], [3.916, 5.29, 23.143], [7.507, 1.52, 19.193], [5.614, 2.011, 17.8], [5.772, 7.238, 17.442], [9.156, 5.337, 21.19], [2.169, 9.28, 17.613], [9.165, 8.058, 21.382], [9.165, 1.336, 22.768], [5.664, 10.585, 21.184], [7.393, 2.082, 15.808], [3.801, 6.692, 18.986], [5.616, 0.489, 19.146], [9.226, 4.265, 17.58], [2.166, 6.584, 22.77], [9.069, 7.136, 17.471], [5.257, 9.895, 17.47], [9.155, 10.585, 21.184], [2.073, 4.206, 17.533], [7.414, 5.292, 23.151], [5.665, 5.336, 21.189], [5.667, 1.335, 22.769], [5.98, 4.494, 17.338], [5.762, 5.613, 18.964], [3.916, 9.415, 19.573], [3.916, 2.48, 23.196], [0.416, 3.921, 21.67], [0.383, 2.946, 18.024], [2.243, 5.422, 19.133], [2.163, 5.332, 21.187], [1.912, 1.627, 17.504], [3.918, 9.17, 21.667], [2.166, 2.806, 21.378], [5.666, 8.057, 21.384], [2.163, 10.581, 21.183], [4.019, 8.298, 17.788], [9.118, 5.662, 19.016], [0.414, 10.54, 23.135], [0.417, 7.732, 23.196], [3.747, 1.429, 19.252], [9.369, 1.736, 17.434], [0.416, 9.169, 21.666], [0.395, 1.51, 19.487], [7.416, 3.926, 21.673], [9.196, 10.901, 19.089], [7.417, 7.734, 23.198], [3.916, 3.921, 21.67], [0.419, 4.23, 19.59], [7.463, 2.99, 17.677], [0.418, 2.481, 23.195], [9.164, 6.587, 22.773], [5.668, 2.808, 21.384], [7.421, 6.745, 19.283], [7.457, 8.362, 17.637], [5.667, 6.586, 22.774], [9.166, 2.809, 21.382], [0.415, 5.291, 23.141], [9.385, 9.696, 17.426], [3.687, 2.797, 17.674], [3.97, 4.18, 19.448], [2.166, 8.055, 21.38], [3.921, 2.234, 15.822], [7.415, 9.175, 21.67], [7.302, 9.416, 15.94], [2.812, 9.362, 14.632], [5.374, 5.84, 15.494], [6.59, 6.217, 13.436], [6.729, 8.457, 13.784], [10.162, 8.509, 13.438], [0.84, 4.797, 13.386], [9.587, 1.134, 11.832], [8.874, 0.448, 15.472], [8.34, 4.588, 13.489], [5.613, 0.862, 15.746], [2.093, 0.988, 15.304], [0.752, 7.983, 15.653], [7.428, 4.231, 19.501]]}, "notes_on_the_results": {"known_limit": "Where our DFT code holds a lanthanide's 4f shell in the core, it uses pslibrary's PAW files with an added f projector. That projector was set by agreement with VASP, so a repeat in VASP isn't wholly independent. "}, "run_times": ["melt and quench of 2 cells with the learned potential PET-MAD, 64 runs (158 atoms): 2,491 to 6,196 s each on 4 vCPUs (AMD EPYC, Intel Xeon).", "r²SCAN relaxation in our DFT code, 127 runs (158 atoms): 100 to 1,220 s each on 16 vCPUs (AMD EPYC, Intel Xeon).", "HSE06 single point in our DFT code, 4 runs (158 atoms): 748 to 918 s each on 16 vCPUs (Intel Xeon)."]}